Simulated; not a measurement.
{"series": "infrared bands: dissociative adsorption, as the face changes (reaction: BCl₃(g) → BCl₂* + Cl*; crystal: Si; cover of the other sites: H)", "what_changes": "the face", "about": "These values are gathered from the members' own records, and the series may have further members that aren't given here. A pair of members is compared in the methods that have both. The methods disagree on it if two put it in opposite orders, each by more than any stated margin, and it's otherwise too close to tell if one is within that margin. Signs are counted likewise. A percentage is null where the mean size is within the margin. Agreement between methods doesn't show that they're right.", "quantities": [{"quantity": "the harmonic wavenumber of the highest heavy-atom stretch of Hal on M, after the step, in cm⁻¹", "methods_and_checks": ["Plane-wave PAW DFT on slabs in VASP 6.6.1, with each method's force constants at its own minimum, for the atoms around the named group alone. In the quantity's name, M stands for an added group's central atom, A for one of the face's own atoms other than C, N, O or a chalcogen, and Hal for a halogen. A mean is over r²SCAN+rVV10's modes of that motion, by our code's assignment, whatever their phase or intensity, so neither it nor a highest mode need be where a member's band peaks. The other methods' modes are matched to those. Anharmonicity, which these values lack, lowers a stretch of H by about 4%, or more if it's hydrogen-bonded. Against 31 measured bands of groups on semiconductors, r²SCAN+rVV10's wavenumbers (with anharmonicity for stretches of H, and otherwise harmonic) are a median 0.6% off, or 12 cm⁻¹, with 12 too high. 30 are within 6%, and the worst is 7% off. Of 23 differences of 20 cm⁻¹ or more between like bands, 23 have the right sign, and their median error is 30%. That passed our marks, which were a median of 2.5%, nine in ten within 6%, four signs in five, and differences to 50%."], "members": [{"member": "(001)-2×1, at the two atoms of one dimer (bare Si and bare Si)", "note": "Here it's the highest heavy-atom stretch of Cl on B.", "r²SCAN+rVV10": 886.0, "rev-vdW-DF2": 868.0, "PBEsol": 893.0}, {"member": "(110), at two bonded surface atoms (bare Si and bare Si)", "note": "Here it's the highest heavy-atom stretch of Cl on B.", "r²SCAN+rVV10": 878.0, "rev-vdW-DF2": 859.0, "PBEsol": 885.0}], "agreement": {"margin": 10.0, "all methods": {"on_each_member's_sign": {"agree": 2, "disagree": 0}, "on_each_pair's_order": {"agree": 0, "disagree": 0, "too_close_to_tell": 1}}, "rev-vdW-DF2 against r²SCAN+rVV10": {"on_each_member's_sign": {"agree": 2, "disagree": 0}, "on_each_pair's_order": {"agree": 0, "disagree": 0, "too_close_to_tell": 1}, "mean_difference": -18.5, "mean_absolute_difference_as_percent_of_the_mean_size": 2.1, "mean_absolute_difference_in_changes_between_members_as_percent_of_their_mean_size": null}, "PBEsol against r²SCAN+rVV10": {"on_each_member's_sign": {"agree": 2, "disagree": 0}, "on_each_pair's_order": {"agree": 0, "disagree": 0, "too_close_to_tell": 1}, "mean_difference": 7.0, "mean_absolute_difference_as_percent_of_the_mean_size": 0.8, "mean_absolute_difference_in_changes_between_members_as_percent_of_their_mean_size": null}}}, {"quantity": "the harmonic wavenumber of the highest heavy-atom stretch of Hal on A, after the step, in cm⁻¹", "methods_and_checks": ["Plane-wave PAW DFT on slabs in VASP 6.6.1, with each method's force constants at its own minimum, for the atoms around the named group alone. In the quantity's name, M stands for an added group's central atom, A for one of the face's own atoms other than C, N, O or a chalcogen, and Hal for a halogen. A mean is over r²SCAN+rVV10's modes of that motion, by our code's assignment, whatever their phase or intensity, so neither it nor a highest mode need be where a member's band peaks. The other methods' modes are matched to those. Anharmonicity, which these values lack, lowers a stretch of H by about 4%, or more if it's hydrogen-bonded. Against 31 measured bands of groups on semiconductors, r²SCAN+rVV10's wavenumbers (with anharmonicity for stretches of H, and otherwise harmonic) are a median 0.6% off, or 12 cm⁻¹, with 12 too high. 30 are within 6%, and the worst is 7% off. Of 23 differences of 20 cm⁻¹ or more between like bands, 23 have the right sign, and their median error is 30%. That passed our marks, which were a median of 2.5%, nine in ten within 6%, four signs in five, and differences to 50%."], "members": [{"member": "(001)-2×1, at the two atoms of one dimer (bare Si and bare Si)", "note": "Here it's the highest heavy-atom stretch of Cl on Si.", "r²SCAN+rVV10": 524.0, "rev-vdW-DF2": 501.0, "PBEsol": 515.0}, {"member": "(110), at two bonded surface atoms (bare Si and bare Si)", "note": "Here it's the highest heavy-atom stretch of Cl on Si.", "r²SCAN+rVV10": 510.0, "rev-vdW-DF2": 490.0, "PBEsol": 501.0}], "agreement": {"margin": 10.0, "all methods": {"on_each_member's_sign": {"agree": 2, "disagree": 0}, "on_each_pair's_order": {"agree": 1, "disagree": 0}}, "rev-vdW-DF2 against r²SCAN+rVV10": {"on_each_member's_sign": {"agree": 2, "disagree": 0}, "on_each_pair's_order": {"agree": 1, "disagree": 0}, "mean_difference": -21.5, "mean_absolute_difference_as_percent_of_the_mean_size": 4.2, "mean_absolute_difference_in_changes_between_members_as_percent_of_their_mean_size": 21.4}, "PBEsol against r²SCAN+rVV10": {"on_each_member's_sign": {"agree": 2, "disagree": 0}, "on_each_pair's_order": {"agree": 1, "disagree": 0}, "mean_difference": -9.0, "mean_absolute_difference_as_percent_of_the_mean_size": 1.7, "mean_absolute_difference_in_changes_between_members_as_percent_of_their_mean_size": 0.0}}}]}